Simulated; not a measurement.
{"formula": "Zr3NbC4", "space_group": "Cmmm", "property": "orbital make-up of the electronic states", "method": {"name": "r²SCAN, with Löwdin's projections of the states", "program": "our DFT code", "known_error": "In our tests on 61 crystals, our DFT code and VASP agreed within 0.05 eV on a centre and 1 point on a share nine times in ten, but another choice of orbitals often changes a share by 10 to 60% of itself, and typically moves a centre by 0.1 eV, or by 0.3 for an early metal's d and 0.7 for a metal's p."}, "notes": ["Our DFT code projects the states on free atoms' orbitals, made orthogonal by Löwdin's method, and our own script averages over energy, so counts and shares are approximate.", "A shell's centre is the mean energy of the middle 80% of its filled states, over all its element's atoms, and its marks are the means around their 10% and 90% points. Its count includes its share of the bonds, so a formally empty shell has one too.", "Energies are from the Fermi level, and states are counted down to −17 eV. A shell may have gaps between its marks, so its centre is a mean and needn't be a level. Weight in a distant band can pull a mark far out, and the centre too.", "Densities of states are of both spins, and are converged to about 5%, except beside narrow peaks and in dips. Those at the Fermi level are averaged over about 0.1 eV, so beside a steep edge they take in its tail.", "The rest of the states lies in shells that aren't named, such as most elements' outer s, or in no orbital, as between the atoms. Most metals' empty p shells aren't projected on, so their neighbours' counts and shares take in part of that weight."], "structure": {"cell": {"a": 6.583, "b": 9.286, "c": 3.286}, "sites": [["Zr", "2a", 0, 0, 0], ["Zr", "4f", 0.25, 0.25, 0.5], ["Nb", "2b", 0.5, 0, 0], ["C", "4h", 0.2582, 0, 0.5], ["C", "4i", 0, 0.2546, 0]], "relaxed_in": "r²SCAN", "starting_structure": "a calculated one from the Alexandria database"}, "values": {"filled_shells": {"Zr 4d": {"electrons_per_atom": 2.8, "centre_eV": null, "lower_mark_eV": null, "upper_mark_eV": -1.8}, "Nb 4d": {"electrons_per_atom": 3.8, "centre_eV": null, "lower_mark_eV": null, "upper_mark_eV": -1.9}, "C 2p": {"electrons_per_atom": 3.3, "centre_eV": -3.31, "lower_mark_eV": -5.0, "upper_mark_eV": -1.5}}, "states_at_the_fermi_level_per_eV_per_atom": 0.21, "mean_states_per_eV_per_atom_in_ranges_from_the_fermi_level": {"−1.5 to 0 eV": 0.17, "−0.3 to 0 eV": 0.2, "0 to 0.3 eV": 0.26, "0 to 1.5 eV": 0.31}, "shares_at_the_fermi_level_percent": {"C 2p": 39, "Zr 4d": 35, "Nb 4d": 22, "the rest": 4}, "states_at_the_fermi_level_per_eV_per_atom_of_its_element": {"Zr 4d": 0.19, "Nb 4d": 0.36, "C 2p": 0.16}}, "ground_state": {"method": "r²SCAN", "program": "our DFT code", "energy_above_hull_meV_per_atom": 1, "magnetic_order": "none"}, "notes_on_the_results": {"notes": ["Part of Zr 4d lies far down, among the s bands, which pull its lower mark down to −9.9 eV, and can pull its centre too, which comes out at −3.87 eV, so neither is given as a value.", "Part of Nb 4d lies far down, among the s bands, which pull its lower mark down to −9.4 eV, and can pull its centre too, which comes out at −4.03 eV, so neither is given as a value.", "Within 1.5 eV of the Fermi level the density of states, per eV and atom and averaged over about 0.1 eV, is highest (0.37) at +1.25 eV. Within 1.5 eV of the Fermi level it is lowest (0.12) at −0.85 eV."]}, "run_times": {"this_property": ["Our DFT code, r²SCAN single point with density of states (8 atoms, 539 k-points, 2,880-point k-mesh for the density of states): 14 s on 16 vCPUs (AMD EPYC)."]}}